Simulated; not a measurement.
{"formula": "Cs2RbGdF6", "space_group": "P2_1/c", "property": "refractive index and optical absorption", "method": {"name": "r²SCAN by independent particles, moved to HSE06's gap, without excitons, local fields, phonons or spin–orbit coupling", "program": "dft", "known_error": "We have no test on magnets, and in our tests on 54 other crystals with direct gaps over 1.2 eV, it missed the refractive index measured below the gap by 3% on average."}, "notes": ["In a magnet one shift for all transitions is crude, and those within an ion's own shell, which colour many such crystals, are missing. r²SCAN misplaces the f levels of Gd, so the transitions from or to them are unreliable.", "The onsets rest on HSE06's gap, which is too narrow in such halides, and leave out excitons, which lower a real edge and so take back part of that error. In our tests on five, that gap lay from 1.5 eV under the measured edge of absorption to 0.3 above it.", "The remaining notes are on the crystal's structure and ground state.", "The gap of a halide in r²SCAN is typically 25 to 35% too narrow, by our tests.", "r²SCAN can choose the wrong magnetic order, or give one to a crystal that really has none."], "caution": "The crystal's structure or ground state is in some doubt; see the notes after the results.", "values": {"refractive_index_at_long_wavelengths": 1.46, "electronic_permittivity": 2.14, "refractive_index_at_589_nm": 1.47, "birefringence_at_long_wavelengths": 0.002, "birefringence_at_589_nm": 0.002, "abbe_number": 91, "onset_of_direct_absorption_at_1_per_μm_eV": 8.66, "onset_above_band_gap_eV": 0.54, "onset_of_direct_absorption_at_10_per_μm_eV": 9.33, "direct_absorption_at_589_nm_per_μm": 0, "efficiency_of_an_ideal_solar_cell_0.5_μm_thick_by_direct_absorption_percent": 0.0}, "structure": {"cell": {"a": 6.833, "b": 6.906, "c": 11.824, "beta": 125.2}, "sites": [["Cs", "4e", 0.2583, 0.0336, 0.7495], ["Rb", "2a", 0, 0, 0], ["Gd", "2d", 0.5, 0, 0.5], ["F", "4e", 0.2009, 0.0282, 0.2777], ["F", "4e", 0.2791, 0.6895, 0.0365], ["F", "4e", 0.3605, 0.2433, 0.0461]], "relaxed_in": "r²SCAN", "starting_structure": "a guess, made by putting other elements into another crystal's structure, and relaxing or resizing it with learned potentials"}, "ground_state": {"method": "r²SCAN", "program": "dft", "energy_above_hull_meV_per_atom": 0, "magnetic_order": "ferromagnetic", "kind_of_order_is_decided_in_this_method": false}, "notes_on_the_results": {"notes": ["Every transition is moved up by 1.77 eV, which makes the least direct gap 8.12 eV, as in HSE06. That is also its band gap.", "The transition across r²SCAN's least direct gap, at Γ, is allowed: its Kane energy 2|p|²/m is 1.25 eV, as a mean over polarisations. That is summed over the 6 transitions within about 0.03 eV of the lowest.", "Direct absorption that is under 1 per μm, but can still matter in a thick piece, begins at the least direct gap of 8.12 eV.", "Some polarisation reaches 1 per μm at 8.56 eV, and at 8.78 eV all of them do, a spread of 0.22 eV. The first polarisation lies at 26° from a and the last at 60° from a, 86° apart.", "Up to 15 eV, the mean ε₂, smoothed by 0.1 eV, has peaks of 1.6 at 10.3 eV, 2.3 at 11.9 eV and 1.6 at 13.8 eV.", "The remaining notes are on the crystal's structure and ground state.", "Learned potentials relaxed some other structures of this formula and put them higher, and DFT didn't calculate them, so one may still be lower.", "The magnetic order is undecided, since the lowest states are too close to rank with confidence."]}, "run_times": {"this_property": ["HSE06 single point with band energies (20 atoms, 12 k-points, bands at 7 k-points, spin-polarised): 42 s on 16 vCPUs (Intel Xeon).", "r²SCAN single point with independent-particle optics (20 atoms, 96 k-points, 48-point k-mesh for the optics, 210 bands, k·p interpolation between the k-points, spin-polarised): 73 s on 16 vCPUs (AMD EPYC).", "r²SCAN single point with independent-particle optics (20 atoms, 96 k-points, 1 k-point for the optics, 79 empty bands, spin-polarised): 56 s on 16 vCPUs (AMD EPYC).", "Together these used 46 vCPU-minutes."]}}